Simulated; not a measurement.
{"formula": "BaCaMg", "space_group": "P4/nmm", "property": "plasma frequency and Fermi velocity", "method": {"name": "r²SCAN", "program": "The DFT code and BoltzTraP2 26.3.1", "known_error": "In our tests on 28 metals, its plasma frequencies missed the measured ones by 13% in the median and were mostly too high, most of all in the magnets Fe and FeSn, at 1.7 and 2.6 times the measured."}, "notes": ["BoltzTraP2 interpolated the bands from 196 irreducible k-points. The sums over the Fermi surface are at 300 K, without spin–orbit coupling. The plasma frequency is Drude's, unscreened. All electrons are taken to have one mean free path λ, which isn't calculated. Correlations that make electrons heavier are left out.", "These are the figures of the magnetic order that is given, and can change much with that order."], "caution": "The crystal's structure or ground state is in some doubt; see the notes after the results.", "structure": {"origin_choice": 2, "cell": {"a": 5.343, "c": 9.544}, "sites": [["Ba", "2c", 0.25, 0.25, 0.3515], ["Ca", "2a", 0.75, 0.25, 0], ["Mg", "2c", 0.25, 0.25, 0.7634]], "relaxed_in": "r²SCAN", "starting_structure": "a calculated one from the Alexandria database"}, "values": {"plasma_frequency_eV": 2.7, "rms_fermi_velocity_1e5_m_per_s": 3.91, "resistivity_times_mean_free_path_1e-16_ohm_m2": 28.1, "lowest_plasma_frequency_eV": 1.79, "highest_plasma_frequency_eV": 3.06, "resistivity_times_mean_free_path_along_best_axis_1e-16_ohm_m2": 22.1, "resistivity_times_mean_free_path_along_worst_axis_1e-16_ohm_m2": 61.6}, "ground_state": {"method": "r²SCAN", "program": "dft", "energy_above_hull_meV_per_atom": 67, "magnetic_order": "ferromagnetic", "kind_of_order_is_decided_in_this_method": false}, "notes_on_the_results": {"notes": ["The plasma frequency is 3.06 eV in the ab plane and 1.79 along c, with a root mean square of 2.70.", "The resistivity times λ is 22.1 × 10⁻¹⁶ Ω m² in the ab plane and 61.6 along c, with a harmonic mean of 28.1.", "The mean plasma frequency is 1.91 eV for the majority spin and 1.92 eV for the minority spin, which add in squares. In these sums the two spins have 0.43 and 0.40 states per eV and atom, with root-mean-square velocities of 3.84 and 3.98 × 10⁵ m/s. With one relaxation time, the current's spin polarisation is 1%, in favour of the minority spin.", "The remaining notes are on the crystal's structure and ground state.", "Another structure of this formula, one from Alexandria in space group I4mm, lies 26 meV per atom below the crystal.", "The magnetic order is undecided, since a rougher run with opposed spins, which are slight within the atomic spheres, ended near or below parallel spins and wasn't followed up. DFT often gives a metal weak moments that the real one lacks, so this one's may not be real."]}, "run_times": {"this_property": ["r²SCAN single point with band energies, 5 runs (6 atoms, 384 k-points, spin-polarised): from 24 s (bands at 40 k-points) to 51 s (bands at 196 k-points) on 16 vCPUs, summing to 3.3 min.", "BoltzTraP2, band interpolation and Boltzmann transport, 3 runs (6 atoms): from 4 s (14 bands, 40 irreducible k-points) to 4 s (16 bands, 196 irreducible k-points) on 4 vCPUs (AMD EPYC), summing to 12 s.", "Together these used 54 vCPU-minutes."]}}